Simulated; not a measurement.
{"formula": "KLaSiS4", "space_group": "P2_1", "property": "infrared spectrum", "method": {"name": "r²SCAN+rVV10, from the harmonic vibrations at Γ and the Born charges, with the response to a field in r²SCAN", "program": "dft", "known_error": "In our tests of r²SCAN on 200 measured infrared and Raman lines of 41 crystals, half of the frequencies were within 1.6% and nine in ten within 7%, soft ones worst, but no intensity was compared with a measurement."}, "notes": ["By symmetry, the optical modes are 20A + 19B, seen in both Raman and infrared spectra.", "Only a few kinds of bond are examined in naming a mode's motion, so it may also stretch others.", "The lines are at their harmonic, transverse frequencies. Stability away from Γ wasn't calculated. Intensities are areas, averaged over directions and for a mole of the formula as it's written. A relative one has the largest as 100. Brackets give the direction of the field that is absorbed. Only the main shares of the kinetic energy are given.", "The remaining notes are on the crystal's structure and ground state.", "The gap in r²SCAN+rVV10 is typically 20 to 30% too narrow, by our tests."], "structure": {"cell": {"a": 6.567, "b": 6.609, "c": 8.597, "beta": 107.56}, "sites": [["K", "2a", 0.2222, 0, 0.4324], ["La", "2a", 0.2679, 0.0113, 0.9477], ["Si", "2a", 0.2886, 0.4918, 0.1903], ["S", "2a", 0.0935, 0.4913, 0.3436], ["S", "2a", 0.108, 0.4686, 0.9383], ["S", "2a", 0.4869, 0.7519, 0.2264], ["S", "2a", 0.4892, 0.7495, 0.7643]], "relaxed_in": "r²SCAN+rVV10", "starting_structure": "a calculated one from the Materials Project"}, "values": {"infrared_active_lines": 39, "strongest_line_cm-1": 564, "its_intensity_km_per_mol": 509, "total_intensity_km_per_mol": 2291, "highest_polar_longitudinal_frequency_cm-1": 594, "lines": [{"frequency_cm-1": 58, "symmetry": "A (∥ b)", "relative_intensity": 19, "raman_active": true, "kinetic_energy": "S 63%, La 32%", "motion": "stretches La–S"}, {"frequency_cm-1": 74, "symmetry": "A (∥ b)", "relative_intensity": 0, "raman_active": true, "kinetic_energy": "K 50%, La 32%, S 16%"}, {"frequency_cm-1": 76, "symmetry": "B (⊥ b)", "relative_intensity": 0, "raman_active": true, "kinetic_energy": "La 53%, K 37%"}, {"frequency_cm-1": 80, "symmetry": "A (∥ b)", "relative_intensity": 4, "raman_active": true, "kinetic_energy": "K 69%, La 15%"}, {"frequency_cm-1": 81, "symmetry": "B (⊥ b)", "relative_intensity": 1, "raman_active": true, "kinetic_energy": "K 64%, La 23%"}, {"frequency_cm-1": 87, "symmetry": "B (⊥ b)", "relative_intensity": 0, "raman_active": true, "kinetic_energy": "K 49%, S 35%"}, {"frequency_cm-1": 89, "symmetry": "A (∥ b)", "relative_intensity": 2, "raman_active": true, "kinetic_energy": "La 67%, S 22%"}, {"frequency_cm-1": 93, "symmetry": "A (∥ b)", "relative_intensity": 0, "raman_active": true, "kinetic_energy": "K 47%, La 33%, S 15%"}, {"frequency_cm-1": 113, "symmetry": "B (⊥ b)", "relative_intensity": 0, "raman_active": true, "kinetic_energy": "S 47%, K 35%"}, {"frequency_cm-1": 116, "symmetry": "A (∥ b)", "relative_intensity": 0, "raman_active": true, "kinetic_energy": "S 60%, K 35%"}, {"frequency_cm-1": 121, "symmetry": "A (∥ b)", "relative_intensity": 0, "raman_active": true, "kinetic_energy": "K 54%, S 43%"}, {"frequency_cm-1": 130, "symmetry": "B (⊥ b)", "relative_intensity": 2, "raman_active": true, "kinetic_energy": "S 77%"}, {"frequency_cm-1": 134, "symmetry": "B (⊥ b)", "relative_intensity": 16, "raman_active": true, "kinetic_energy": "K 78%"}, {"frequency_cm-1": 143, "symmetry": "A (∥ b)", "relative_intensity": 0, "raman_active": true, "kinetic_energy": "S 55%, Si 23%, K 20%", "motion": "shifts SiS₄ groups"}, {"frequency_cm-1": 152, "symmetry": "B (⊥ b)", "relative_intensity": 28, "raman_active": true, "kinetic_energy": "S 59%, La 28%", "motion": "stretches La–S"}, {"frequency_cm-1": 157, "symmetry": "B (⊥ b)", "relative_intensity": 18, "raman_active": true, "kinetic_energy": "S 78%", "motion": "turns SiS₄ groups"}, {"frequency_cm-1": 159, "symmetry": "A (∥ b)", "relative_intensity": 10, "raman_active": true, "kinetic_energy": "S 64%, La 27%", "motion": "stretches La–S"}, {"frequency_cm-1": 160, "symmetry": "B (⊥ b)", "relative_intensity": 36, "raman_active": true, "kinetic_energy": "La 45%, S 37%, Si 17%", "motion": "stretches La–S"}, {"frequency_cm-1": 163, "symmetry": "A (∥ b)", "relative_intensity": 13, "raman_active": true, "kinetic_energy": "S 62%, La 26%", "motion": "stretches La–S"}, {"frequency_cm-1": 180, "symmetry": "B (⊥ b)", "relative_intensity": 4, "raman_active": true, "kinetic_energy": "S 97%", "motion": "turns SiS₄ groups"}, {"frequency_cm-1": 181, "symmetry": "A (∥ b)", "relative_intensity": 2, "raman_active": true, "kinetic_energy": "S 87%", "motion": "turns SiS₄ groups"}, {"frequency_cm-1": 196, "symmetry": "A (∥ b)", "relative_intensity": 4, "raman_active": true, "kinetic_energy": "S 96%", "motion": "bends SiS₄ groups"}, {"frequency_cm-1": 212, "symmetry": "B (⊥ b)", "relative_intensity": 0, "raman_active": true, "kinetic_energy": "S 95%", "motion": "bends SiS₄ groups"}, {"frequency_cm-1": 224, "symmetry": "A (∥ b)", "relative_intensity": 12, "raman_active": true, "kinetic_energy": "S 86%", "motion": "bends SiS₄ groups"}, {"frequency_cm-1": 231, "symmetry": "B (⊥ b)", "relative_intensity": 0, "raman_active": true, "kinetic_energy": "S 87%", "motion": "bends SiS₄ groups"}, {"frequency_cm-1": 239, "symmetry": "A (∥ b)", "relative_intensity": 6, "raman_active": true, "kinetic_energy": "S 92%", "motion": "bends SiS₄ groups"}, {"frequency_cm-1": 254, "symmetry": "B (⊥ b)", "relative_intensity": 11, "raman_active": true, "kinetic_energy": "S 96%", "motion": "bends SiS₄ groups"}, {"frequency_cm-1": 269, "symmetry": "B (⊥ b)", "relative_intensity": 17, "raman_active": true, "kinetic_energy": "S 85%", "motion": "bends SiS₄ groups"}, {"frequency_cm-1": 270, "symmetry": "A (∥ b)", "relative_intensity": 0, "raman_active": true, "kinetic_energy": "S 88%", "motion": "bends SiS₄ groups"}, {"frequency_cm-1": 289, "symmetry": "A (∥ b)", "relative_intensity": 0, "raman_active": true, "kinetic_energy": "S 91%", "motion": "bends SiS₄ groups"}, {"frequency_cm-1": 294, "symmetry": "B (⊥ b)", "relative_intensity": 16, "raman_active": true, "kinetic_energy": "S 88%", "motion": "bends SiS₄ groups"}, {"frequency_cm-1": 404, "symmetry": "A (∥ b)", "relative_intensity": 0, "raman_active": true, "kinetic_energy": "S 99%", "motion": "stretches Si–S symmetrically"}, {"frequency_cm-1": 405, "symmetry": "B (⊥ b)", "relative_intensity": 3, "raman_active": true, "kinetic_energy": "S 99%", "motion": "stretches Si–S symmetrically"}, {"frequency_cm-1": 514, "symmetry": "A (∥ b)", "relative_intensity": 68, "raman_active": true, "kinetic_energy": "Si 62%, S 38%", "motion": "stretches Si–S antisymmetrically"}, {"frequency_cm-1": 515, "symmetry": "B (⊥ b)", "relative_intensity": 6, "raman_active": true, "kinetic_energy": "Si 62%, S 38%", "motion": "stretches Si–S antisymmetrically"}, {"frequency_cm-1": 518, "symmetry": "A (∥ b)", "relative_intensity": 11, "raman_active": true, "kinetic_energy": "Si 63%, S 37%", "motion": "stretches Si–S antisymmetrically"}, {"frequency_cm-1": 527, "symmetry": "B (⊥ b)", "relative_intensity": 36, "raman_active": true, "kinetic_energy": "Si 62%, S 37%", "motion": "stretches Si–S antisymmetrically"}, {"frequency_cm-1": 564, "symmetry": "A (∥ b)", "relative_intensity": 0, "raman_active": true, "kinetic_energy": "Si 66%, S 33%", "motion": "stretches Si–S antisymmetrically"}, {"frequency_cm-1": 564, "symmetry": "B (⊥ b)", "relative_intensity": 100, "raman_active": true, "kinetic_energy": "Si 67%, S 33%", "motion": "stretches Si–S antisymmetrically"}]}, "ground_state": {"method": "r²SCAN+rVV10", "program": "dft", "energy_above_hull_meV_per_atom": 0, "magnetic_order": "none"}, "notes_on_the_results": {"notes": ["The Born charges, as means over directions and each element's atoms, are 1.34 for K, 3.57 for La, 2.30 for Si and −1.80 for S. A line's dipole needn't follow from the mean Born charges, since their principal values run from 1.15 to 1.69 for K, from 2.38 to 4.54 for La, from 1.53 to 2.99 for Si and from −2.53 to −1.05 for S."]}, "run_times": {"this_property": ["r²SCAN+rVV10 finite-difference Γ-point phonons with their ground state (14 atoms, 24 k-points): 2.1 min on 16 vCPUs (Intel Xeon).", "r²SCAN DFPT permittivity and Born charges with their ground state (14 atoms, 24 k-points, further k-points of its own for the field's response): 30 s on 16 vCPUs (AMD EPYC).", "Together these used 42 vCPU-minutes."]}}